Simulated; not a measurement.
{"formula": "Cr3Ir5", "space_group": "Cmmm", "property": "magnetic ground state among collinear orders", "method": {"name": "r²SCAN", "program": "dft", "known_error": "On metals of V to Ni other than oxides and halides in our tests, it told rightly whether a magnet has a net moment or is an antiferromagnet in 82 of 96, made strong magnets' net moments 14% too large on average, and gave moments to 13 of 22 that have no magnetic order. Its competing phases and elements may have used any of our builds. Put on one zero, their energies agreed within 0.13 meV per atom in nine of ten, but about one magnetic run in fifty ended in another state."}, "notes": ["The moments are spins alone, and a site's is that within a sphere whose radius is about 0.4 of its atom's shortest bond.", "A label such as Cr1 counts that element's sites, in the structure's order.", "The values with spin–orbit coupling rest on a further run, with no atom moved and the spins started along c. All the others leave it out.", "The polarisation is averaged over about 0.1 eV.", "Moments that are too large can reverse the polarisation's sign, as they do in iron.", "In our tests r²SCAN made most magnetic metals' net moments too large, a few by over half. A weak moment can be several times too large, and even a large one may not be real.", "r²SCAN's large moments on Cr made several metals' volumes over 5% too large in our tests."], "caution": "Some of these results are doubtful; see the notes after them.", "structure": {"cell": {"a": 7.53, "b": 7.626, "c": 3.824}, "sites": [["Cr", "2a", 0, 0, 0], ["Cr", "4j", 0, 0.2538, 0.5], ["Ir", "2b", 0.5, 0, 0], ["Ir", "4e", 0.25, 0.25, 0], ["Ir", "4h", 0.2485, 0, 0.5]], "relaxed_in": "r²SCAN", "starting_structure": "a calculated one from the Alexandria database"}, "values": {"magnetic_order": "ferrimagnetic", "kind_of_order_is_decided_in_this_method": true, "net_moment_μB_per_formula_unit": 0.65, "magnetisation_T": 0.069, "site_moments_μB": {"Cr1": -2.76, "Cr2": 2.45, "Ir1": -0.56, "Ir2": -0.21, "Ir3": -0.22}, "spin_polarisation_at_fermi_level_percent": 11, "with_spin_orbit": {"sizes_of_spin_moments_μB": {"Cr": {"from": 2.46, "to": 2.74}, "Ir": {"from": 0.21, "to": 0.54}}, "net_spin_moment_μB_per_formula_unit": 0.75}, "without_it_on_the_same_k_points": {"sizes_of_spin_moments_μB": {"Cr": {"from": 2.45, "to": 2.76}, "Ir": {"from": 0.22, "to": 0.56}}, "net_spin_moment_μB_per_formula_unit": 0.64}, "list_of_orders": [{"order": "the ground state's order (spins opposed in all of the Cr1–Cr2 pairs at 2.80 Å, none of the Cr2–Cr2 pairs at 3.65 Å and none at 3.71 Å)", "energy_meV_per_magnetic_atom": -131}, {"order": "spins opposed in half of the Cr1–Cr2 pairs at 2.80 Å, all of the Cr2–Cr2 pairs at 3.65 Å and all at 3.71 Å", "energy_meV_per_magnetic_atom": -48}, {"order": "spins opposed in all of the Cr1–Cr2 pairs at 2.80 Å, none of the Cr2–Cr2 pairs at 3.65 Å and all at 3.71 Å", "energy_meV_per_magnetic_atom": -6.4}, {"order": "parallel spins", "energy_meV_per_magnetic_atom": 0}]}, "ground_state": {"method": "r²SCAN", "program": "dft", "energy_above_hull_meV_per_atom": 0}, "notes_on_the_results": {"notes": ["By their coarse meshes of k-points, the list's energies can be several meV off.", "Spins are opposed in all of the Cr1–Cr2 pairs at 2.72 Å and in none of the Cr2–Cr2 pairs at 3.76 Å.", "This is the lowest state found from 15 collinear starts. The list's distances and energies, per Cr, are from rougher runs with fewer k-points, on the structure relaxed from parallel spins. With the two compared states relaxed and with the full k-points, this state lies 157 meV per Cr below parallel spins. The list leaves out further states, from +1.9 up."]}}